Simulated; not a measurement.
{"formula": "PtAgSb6", "space_group": "C2/m", "property": "Mössbauer parameters", "of": {"nucleus": "121Sb"}, "method": {"name": "r²SCAN+rVV10", "program": "dft", "known_error": "In our tests its isomer shifts missed 16 measured ones by 0.5 mm/s on average, and its quadrupole couplings missed 83 measured ones of various elements, three of them Sb's, by 10% in the median."}, "notes": ["The parameters are for atoms at rest. Velocities are for the γ ray of 37.13 keV. The coupling is eQVzz, for the ground level's tabulated quadrupole moment Q of −543 mb (Stone, IAEA, INDC(NDS)-0833, 2021). A site's number counts its element's sites in the structure's order.", "The isomer shift is against InSb, from the density at the nucleus by a straight line that is fitted to the measured shifts of 16 sites. In our tests that line put InSb itself at +0.47 mm/s, and not at zero. How well it ranks similar crystals hasn't been tested.", "Spin–orbit coupling is left out, which can move the gradients at and beside Pt and Sb. In our tests it moved some heavy elements' by next to nothing, and Bi's in Bi₂Se₃ by over half.", "Where the asymmetry is near 1, the signs and Vzz's axis say little."], "caution": "Some of these results are doubtful; see the notes after them.", "structure": {"cell": {"a": 13.483, "b": 9.533, "c": 9.648, "beta": 134.26}, "sites": [["Pt", "4e", 0.25, 0.25, 0], ["Ag", "4f", 0.25, 0.25, 0.5], ["Sb", "4i", 0.1395, 0, 0.2917], ["Sb", "4i", 0.1607, 0, 0.0126], ["Sb", "8j", 0.0064, 0.3475, 0.8557], ["Sb", "8j", 0.15, 0.1523, 0.6591]], "relaxed_in": "r²SCAN+rVV10", "starting_structure": "a calculated one from the Alexandria database"}, "values": {"sites": {"Sb1": {"isomer_shift_mm_per_s": -1.85, "quadrupole_coupling_mm_per_s": -4.71, "Vzz_1e21_V_per_m2": 10.7, "asymmetry": 0.55, "Vzz_axis": "along a"}, "Sb2": {"isomer_shift_mm_per_s": -1.51, "quadrupole_coupling_mm_per_s": -3.34, "Vzz_1e21_V_per_m2": 7.62, "asymmetry": 0.9, "Vzz_axis": "at 89° to its shortest bond (to Pt)"}, "Sb3": {"isomer_shift_mm_per_s": -1.82, "quadrupole_coupling_mm_per_s": 3.6, "Vzz_1e21_V_per_m2": 8.21, "asymmetry": 0.97}, "Sb4": {"isomer_shift_mm_per_s": -1.75, "quadrupole_coupling_mm_per_s": 4.29, "Vzz_1e21_V_per_m2": -9.8, "asymmetry": 0.82, "Vzz_axis": "towards a neighbouring Ag"}}, "mean_isomer_shift_mm_per_s": -1.75}, "ground_state": {"method": "r²SCAN+rVV10", "program": "dft", "energy_above_hull_meV_per_atom": 120, "magnetic_order": "none"}, "notes_on_the_results": {"notes": ["At Sb3 the asymmetry is so near 1 that the quadrupole coupling and Vzz have no sign.", "By Löwdin's projections, Sb1's valence shell holds 1.78 s and 3.39 p electrons, of which the p orbital along the axis of Vzz holds 1.02 electrons, and the two across it 1.18 each on average; Sb3's valence shell holds 1.78 s and 3.28 p electrons, of which the p orbital along the axis of Vzz holds 1.20 electrons, and the two across it 1.04 each on average; Sb4's valence shell holds 1.77 s and 3.29 p electrons, of which the p orbital along the axis of Vzz holds 1.21 electrons, and the two across it 1.04 each on average. These counts move charge from anions to cations, so they compare only between sites with like neighbours, and to about 0.03 electron. In our tests an imbalance of under 0.2 electron followed the gradient poorly. In a few test crystals an s electron was worth about −19 mm/s of shift, and a p electron +1."]}, "run_times": {"this_property": ["r²SCAN+rVV10 single point with electric field gradients, 2 runs (16 atoms): 12 s (192 k-points) and 2.6 min (500 k-points) on 16 vCPUs.", "r²SCAN+rVV10 single point (16 atoms, 192 k-points): 40 s on 16 vCPUs (Intel Xeon).", "Together these used 55 vCPU-minutes."]}}